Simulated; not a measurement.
{"series": "the C vacancy in a stack of SiO₂ on the polar faces of 4H-SiC (model 3), by its depth at interface 1, the Si face, (0001), of 4H-SiC under SiO₂", "what_changes": "its depth, and with it the local bonds and strain, and the potential of any built-in field, which in a glass is an accident of this small cell", "about": "These values are gathered from the members' own records, and the series may have further members that aren't given here. A pair of members is compared in the methods that have both. The methods disagree on it if two put it in opposite orders, each by more than any stated margin, and it's otherwise too close to tell if one is within that margin. Signs are counted likewise. A percentage is null where the mean size is within the margin. Agreement between methods doesn't show that they're right.", "quantities": [{"quantity": "the level +2/+1, in eV over the valence edge of 4H-SiC", "methods_and_checks": ["Plane-wave PAW DFT, with waves that fade out about a cutoff of 510 eV and end at 561, the one k-point (¼, ¼, ¼) and 0.01 eV of Gaussian smearing. The meta-GGA r²SCAN and the screened hybrid HSE06 each relaxed all the atoms, at a fixed lattice. Each cell is a periodic stack of 200 to 350 atoms or so, and a charge's images are corrected for in a model of layered dielectrics. Each charge has the lowest form that a search found near that site with the charge kept at the defect. Where a level lies outside the stack's gap, one of its charges is only metastable, and may lie several eV over a form that gives its carrier to the bands. A layer's band edges are calculated apart, in the same functional on a k-mesh, and lined up by the potential at its inner atoms. They are the bulk material's, and lack a thin layer's confinement, though a monolayer's are those of the lone sheet. A crystal's have r²SCAN's shift from spin–orbit coupling, which nothing else has, and a glass's lie in the tails of its bands. Against 10 measured levels of dangling bonds at Si and SiC under SiO₂, HSE06 was 0.58 eV off on average (28% of the gap). That failed our check, as it did no better between like cases than predicting no change. On Si its +1/0 levels were on average 0.31 eV too low (28%), and its 0/−1 levels 0.13 eV too high (12%). On SiC those of a C adatom over a second-layer C, which may not be the measured centre, were 2.01 eV too high (62%). On the hollow site, which was tried afterwards, its +1/0 level was 0.43 eV too low (13%), and its 0/−1 level 0.92 eV too high (28%). Against 46 measured levels of main-group defects in bulk crystals, placed in the middle of such stacks' channels, HSE06 gave a value for 43, and was 0.13 eV off on average (7% of the gap). That missed our marks, but beat predicting no change between like cases. Against 24 measured levels of transition metals placed likewise, HSE06 was 0.18 eV off on average (13% of the gap). That passed our check. Against 9 measured levels in insulators, which are less surely assigned, HSE06 gave a value for 7, and was 0.54 eV off on average (8% of the insulator's calculated gap), mostly too low. That missed our marks, but beat predicting no change between like cases. Against 36 measured valence offsets at insulators, HSE06 was 0.73 eV off on average (36% of their size), mostly too low. That missed our marks, but beat predicting no change between like cases. HSE06's isotropic hyperfine couplings were a median of 22% from 9 measured ones. That missed our marks, but beat predicting no change between like cases."], "members": [{"member": "6.4 Å into the 4H-SiC from interface 1, the Si face, (0001), of 4H-SiC under SiO₂ (at C98, which was bonded to four Si)", "HSE06": 1.52, "HISS": 1.86, "TASK": 1.28, "r²SCAN": 1.11}, {"member": "3.8 Å into the 4H-SiC from interface 1, the Si face, (0001), of 4H-SiC under SiO₂ (at C128, which was bonded to four Si)", "HSE06": 1.26, "HISS": 1.61, "TASK": 0.99, "r²SCAN": 0.86}, {"member": "1.2 Å into the 4H-SiC from interface 1, the Si face, (0001), of 4H-SiC under SiO₂ (at C155, which was bonded to four Si)", "note": "In HSE06 these two charges are never the lowest together. In HSE06's charge +2 and +1 a neighbouring O has moved into the vacant site and left its own, which makes another defect. So a level between such a charge and another joins two different defects. A cell of twice the area moves HSE06's energy of charge −2 by -0.15 eV, so the values aren't converged to better than that.", "HSE06": 1.51, "HISS": 1.85, "TASK": 1.31, "r²SCAN": 1.06}], "agreement": {"margin": 0.05, "HISS against HSE06": {"on_each_member's_sign": {"agree": 3, "disagree": 0}, "on_each_pair's_order": {"agree": 2, "disagree": 0, "too_close_to_tell": 1}, "mean_difference": 0.343, "mean_absolute_difference_as_percent_of_the_mean_size": 24.0, "mean_absolute_difference_in_changes_between_members_as_percent_of_their_mean_size": 3.8}, "TASK against HSE06": {"on_each_member's_sign": {"agree": 3, "disagree": 0}, "on_each_pair's_order": {"agree": 2, "disagree": 0, "too_close_to_tell": 1}, "mean_difference": -0.237, "mean_absolute_difference_as_percent_of_the_mean_size": 16.6, "mean_absolute_difference_in_changes_between_members_as_percent_of_their_mean_size": 26.9}, "r²SCAN against HSE06": {"on_each_member's_sign": {"agree": 3, "disagree": 0}, "on_each_pair's_order": {"agree": 2, "disagree": 0, "too_close_to_tell": 1}, "mean_difference": -0.42, "mean_absolute_difference_as_percent_of_the_mean_size": 29.4, "mean_absolute_difference_in_changes_between_members_as_percent_of_their_mean_size": 19.2}}}, {"quantity": "the level +1/0, in eV over the valence edge of 4H-SiC", "methods_and_checks": ["Plane-wave PAW DFT, with waves that fade out about a cutoff of 510 eV and end at 561, the one k-point (¼, ¼, ¼) and 0.01 eV of Gaussian smearing. The meta-GGA r²SCAN and the screened hybrid HSE06 each relaxed all the atoms, at a fixed lattice. Each cell is a periodic stack of 200 to 350 atoms or so, and a charge's images are corrected for in a model of layered dielectrics. Each charge has the lowest form that a search found near that site with the charge kept at the defect. Where a level lies outside the stack's gap, one of its charges is only metastable, and may lie several eV over a form that gives its carrier to the bands. A layer's band edges are calculated apart, in the same functional on a k-mesh, and lined up by the potential at its inner atoms. They are the bulk material's, and lack a thin layer's confinement, though a monolayer's are those of the lone sheet. A crystal's have r²SCAN's shift from spin–orbit coupling, which nothing else has, and a glass's lie in the tails of its bands. Against 10 measured levels of dangling bonds at Si and SiC under SiO₂, HSE06 was 0.58 eV off on average (28% of the gap). That failed our check, as it did no better between like cases than predicting no change. On Si its +1/0 levels were on average 0.31 eV too low (28%), and its 0/−1 levels 0.13 eV too high (12%). On SiC those of a C adatom over a second-layer C, which may not be the measured centre, were 2.01 eV too high (62%). On the hollow site, which was tried afterwards, its +1/0 level was 0.43 eV too low (13%), and its 0/−1 level 0.92 eV too high (28%). Against 46 measured levels of main-group defects in bulk crystals, placed in the middle of such stacks' channels, HSE06 gave a value for 43, and was 0.13 eV off on average (7% of the gap). That missed our marks, but beat predicting no change between like cases. Against 24 measured levels of transition metals placed likewise, HSE06 was 0.18 eV off on average (13% of the gap). That passed our check. Against 9 measured levels in insulators, which are less surely assigned, HSE06 gave a value for 7, and was 0.54 eV off on average (8% of the insulator's calculated gap), mostly too low. That missed our marks, but beat predicting no change between like cases. Against 36 measured valence offsets at insulators, HSE06 was 0.73 eV off on average (36% of their size), mostly too low. That missed our marks, but beat predicting no change between like cases. HSE06's isotropic hyperfine couplings were a median of 22% from 9 measured ones. That missed our marks, but beat predicting no change between like cases."], "members": [{"member": "6.4 Å into the 4H-SiC from interface 1, the Si face, (0001), of 4H-SiC under SiO₂ (at C98, which was bonded to four Si)", "HSE06": 1.6, "HISS": 1.97, "TASK": 1.33, "r²SCAN": 1.33}, {"member": "3.8 Å into the 4H-SiC from interface 1, the Si face, (0001), of 4H-SiC under SiO₂ (at C128, which was bonded to four Si)", "HSE06": 1.41, "HISS": 1.78, "TASK": 1.16, "r²SCAN": 1.14}, {"member": "1.2 Å into the 4H-SiC from interface 1, the Si face, (0001), of 4H-SiC under SiO₂ (at C155, which was bonded to four Si)", "note": "In HSE06 these two charges are never the lowest together. In HSE06's charge +2 and +1 a neighbouring O has moved into the vacant site and left its own, which makes another defect. So a level between such a charge and another joins two different defects. A cell of twice the area moves HSE06's energy of charge −2 by -0.15 eV, so the values aren't converged to better than that.", "HSE06": 1.2, "HISS": 1.6, "TASK": 0.68, "r²SCAN": 0.85}], "agreement": {"margin": 0.05, "HISS against HSE06": {"on_each_member's_sign": {"agree": 3, "disagree": 0}, "on_each_pair's_order": {"agree": 3, "disagree": 0}, "mean_difference": 0.38, "mean_absolute_difference_as_percent_of_the_mean_size": 27.1, "mean_absolute_difference_in_changes_between_members_as_percent_of_their_mean_size": 7.5}, "TASK against HSE06": {"on_each_member's_sign": {"agree": 3, "disagree": 0}, "on_each_pair's_order": {"agree": 3, "disagree": 0}, "mean_difference": -0.347, "mean_absolute_difference_as_percent_of_the_mean_size": 24.7, "mean_absolute_difference_in_changes_between_members_as_percent_of_their_mean_size": 67.5}, "r²SCAN against HSE06": {"on_each_member's_sign": {"agree": 3, "disagree": 0}, "on_each_pair's_order": {"agree": 3, "disagree": 0}, "mean_difference": -0.297, "mean_absolute_difference_as_percent_of_the_mean_size": 21.1, "mean_absolute_difference_in_changes_between_members_as_percent_of_their_mean_size": 20.0}}}, {"quantity": "the level 0/−1, in eV over the valence edge of 4H-SiC", "methods_and_checks": ["Plane-wave PAW DFT, with waves that fade out about a cutoff of 510 eV and end at 561, the one k-point (¼, ¼, ¼) and 0.01 eV of Gaussian smearing. The meta-GGA r²SCAN and the screened hybrid HSE06 each relaxed all the atoms, at a fixed lattice. Each cell is a periodic stack of 200 to 350 atoms or so, and a charge's images are corrected for in a model of layered dielectrics. Each charge has the lowest form that a search found near that site with the charge kept at the defect. Where a level lies outside the stack's gap, one of its charges is only metastable, and may lie several eV over a form that gives its carrier to the bands. A layer's band edges are calculated apart, in the same functional on a k-mesh, and lined up by the potential at its inner atoms. They are the bulk material's, and lack a thin layer's confinement, though a monolayer's are those of the lone sheet. A crystal's have r²SCAN's shift from spin–orbit coupling, which nothing else has, and a glass's lie in the tails of its bands. Against 10 measured levels of dangling bonds at Si and SiC under SiO₂, HSE06 was 0.58 eV off on average (28% of the gap). That failed our check, as it did no better between like cases than predicting no change. On Si its +1/0 levels were on average 0.31 eV too low (28%), and its 0/−1 levels 0.13 eV too high (12%). On SiC those of a C adatom over a second-layer C, which may not be the measured centre, were 2.01 eV too high (62%). On the hollow site, which was tried afterwards, its +1/0 level was 0.43 eV too low (13%), and its 0/−1 level 0.92 eV too high (28%). Against 46 measured levels of main-group defects in bulk crystals, placed in the middle of such stacks' channels, HSE06 gave a value for 43, and was 0.13 eV off on average (7% of the gap). That missed our marks, but beat predicting no change between like cases. Against 24 measured levels of transition metals placed likewise, HSE06 was 0.18 eV off on average (13% of the gap). That passed our check. Against 9 measured levels in insulators, which are less surely assigned, HSE06 gave a value for 7, and was 0.54 eV off on average (8% of the insulator's calculated gap), mostly too low. That missed our marks, but beat predicting no change between like cases. Against 36 measured valence offsets at insulators, HSE06 was 0.73 eV off on average (36% of their size), mostly too low. That missed our marks, but beat predicting no change between like cases. HSE06's isotropic hyperfine couplings were a median of 22% from 9 measured ones. That missed our marks, but beat predicting no change between like cases."], "members": [{"member": "6.4 Å into the 4H-SiC from interface 1, the Si face, (0001), of 4H-SiC under SiO₂ (at C98, which was bonded to four Si)", "HSE06": 2.72, "HISS": 3.11, "TASK": 2.53, "r²SCAN": 2.25}, {"member": "3.8 Å into the 4H-SiC from interface 1, the Si face, (0001), of 4H-SiC under SiO₂ (at C128, which was bonded to four Si)", "HSE06": 2.68, "HISS": 3.11, "TASK": 2.42, "r²SCAN": 2.2}, {"member": "1.2 Å into the 4H-SiC from interface 1, the Si face, (0001), of 4H-SiC under SiO₂ (at C155, which was bonded to four Si)", "note": "In HSE06's charge +2 and +1 a neighbouring O has moved into the vacant site and left its own, which makes another defect. So a level between such a charge and another joins two different defects. A cell of twice the area moves HSE06's energy of charge −2 by -0.15 eV, so the values aren't converged to better than that.", "HSE06": 2.79, "HISS": 3.22, "TASK": 2.56, "r²SCAN": 2.32}], "agreement": {"margin": 0.05, "HISS against HSE06": {"on_each_member's_sign": {"agree": 3, "disagree": 0}, "on_each_pair's_order": {"agree": 2, "disagree": 0, "too_close_to_tell": 1}, "mean_difference": 0.417, "mean_absolute_difference_as_percent_of_the_mean_size": 15.3, "mean_absolute_difference_in_changes_between_members_as_percent_of_their_mean_size": 36.4}, "TASK against HSE06": {"on_each_member's_sign": {"agree": 3, "disagree": 0}, "on_each_pair's_order": {"agree": 1, "disagree": 0, "too_close_to_tell": 2}, "mean_difference": -0.227, "mean_absolute_difference_as_percent_of_the_mean_size": 8.3, "mean_absolute_difference_in_changes_between_members_as_percent_of_their_mean_size": 63.6}, "r²SCAN against HSE06": {"on_each_member's_sign": {"agree": 3, "disagree": 0}, "on_each_pair's_order": {"agree": 2, "disagree": 0, "too_close_to_tell": 1}, "mean_difference": -0.473, "mean_absolute_difference_as_percent_of_the_mean_size": 17.3, "mean_absolute_difference_in_changes_between_members_as_percent_of_their_mean_size": 9.1}}}, {"quantity": "the level −1/−2, in eV over the valence edge of 4H-SiC", "methods_and_checks": ["Plane-wave PAW DFT, with waves that fade out about a cutoff of 510 eV and end at 561, the one k-point (¼, ¼, ¼) and 0.01 eV of Gaussian smearing. The meta-GGA r²SCAN and the screened hybrid HSE06 each relaxed all the atoms, at a fixed lattice. Each cell is a periodic stack of 200 to 350 atoms or so, and a charge's images are corrected for in a model of layered dielectrics. Each charge has the lowest form that a search found near that site with the charge kept at the defect. Where a level lies outside the stack's gap, one of its charges is only metastable, and may lie several eV over a form that gives its carrier to the bands. A layer's band edges are calculated apart, in the same functional on a k-mesh, and lined up by the potential at its inner atoms. They are the bulk material's, and lack a thin layer's confinement, though a monolayer's are those of the lone sheet. A crystal's have r²SCAN's shift from spin–orbit coupling, which nothing else has, and a glass's lie in the tails of its bands. Against 10 measured levels of dangling bonds at Si and SiC under SiO₂, HSE06 was 0.58 eV off on average (28% of the gap). That failed our check, as it did no better between like cases than predicting no change. On Si its +1/0 levels were on average 0.31 eV too low (28%), and its 0/−1 levels 0.13 eV too high (12%). On SiC those of a C adatom over a second-layer C, which may not be the measured centre, were 2.01 eV too high (62%). On the hollow site, which was tried afterwards, its +1/0 level was 0.43 eV too low (13%), and its 0/−1 level 0.92 eV too high (28%). Against 46 measured levels of main-group defects in bulk crystals, placed in the middle of such stacks' channels, HSE06 gave a value for 43, and was 0.13 eV off on average (7% of the gap). That missed our marks, but beat predicting no change between like cases. Against 24 measured levels of transition metals placed likewise, HSE06 was 0.18 eV off on average (13% of the gap). That passed our check. Against 9 measured levels in insulators, which are less surely assigned, HSE06 gave a value for 7, and was 0.54 eV off on average (8% of the insulator's calculated gap), mostly too low. That missed our marks, but beat predicting no change between like cases. Against 36 measured valence offsets at insulators, HSE06 was 0.73 eV off on average (36% of their size), mostly too low. That missed our marks, but beat predicting no change between like cases. HSE06's isotropic hyperfine couplings were a median of 22% from 9 measured ones. That missed our marks, but beat predicting no change between like cases."], "members": [{"member": "6.4 Å into the 4H-SiC from interface 1, the Si face, (0001), of 4H-SiC under SiO₂ (at C98, which was bonded to four Si)", "HSE06": 2.83, "HISS": 3.3, "TASK": 2.37, "r²SCAN": 2.41}, {"member": "3.8 Å into the 4H-SiC from interface 1, the Si face, (0001), of 4H-SiC under SiO₂ (at C128, which was bonded to four Si)", "HSE06": 2.73, "HISS": 3.15, "TASK": 2.35, "r²SCAN": 2.35}, {"member": "1.2 Å into the 4H-SiC from interface 1, the Si face, (0001), of 4H-SiC under SiO₂ (at C155, which was bonded to four Si)", "note": "In HSE06's charge +2 and +1 a neighbouring O has moved into the vacant site and left its own, which makes another defect. So a level between such a charge and another joins two different defects. A cell of twice the area moves HSE06's energy of charge −2 by -0.15 eV, so the values aren't converged to better than that.", "HSE06": 2.87, "HISS": 3.29, "TASK": 2.55, "r²SCAN": 2.49}], "agreement": {"margin": 0.05, "HISS against HSE06": {"on_each_member's_sign": {"agree": 3, "disagree": 0}, "on_each_pair's_order": {"agree": 2, "disagree": 0, "too_close_to_tell": 1}, "mean_difference": 0.437, "mean_absolute_difference_as_percent_of_the_mean_size": 15.5, "mean_absolute_difference_in_changes_between_members_as_percent_of_their_mean_size": 35.7}, "TASK against HSE06": {"on_each_member's_sign": {"agree": 3, "disagree": 0}, "on_each_pair's_order": {"agree": 1, "disagree": 0, "too_close_to_tell": 2}, "mean_difference": -0.387, "mean_absolute_difference_as_percent_of_the_mean_size": 13.8, "mean_absolute_difference_in_changes_between_members_as_percent_of_their_mean_size": 100.0}, "r²SCAN against HSE06": {"on_each_member's_sign": {"agree": 3, "disagree": 0}, "on_each_pair's_order": {"agree": 2, "disagree": 0, "too_close_to_tell": 1}, "mean_difference": -0.393, "mean_absolute_difference_as_percent_of_the_mean_size": 14.0, "mean_absolute_difference_in_changes_between_members_as_percent_of_their_mean_size": 28.6}}}, {"quantity": "the formation energy of charge +2, in eV, with atoms exchanged with their elements and the Fermi level at the valence edge of 4H-SiC", "methods_and_checks": ["Plane-wave PAW DFT, with waves that fade out about a cutoff of 510 eV and end at 561, the one k-point (¼, ¼, ¼) and 0.01 eV of Gaussian smearing. The meta-GGA r²SCAN and the screened hybrid HSE06 each relaxed all the atoms, at a fixed lattice. Each cell is a periodic stack of 200 to 350 atoms or so, and a charge's images are corrected for in a model of layered dielectrics. Each charge has the lowest form that a search found near that site with the charge kept at the defect. Where a level lies outside the stack's gap, one of its charges is only metastable, and may lie several eV over a form that gives its carrier to the bands. A layer's band edges are calculated apart, in the same functional on a k-mesh, and lined up by the potential at its inner atoms. They are the bulk material's, and lack a thin layer's confinement, though a monolayer's are those of the lone sheet. A crystal's have r²SCAN's shift from spin–orbit coupling, which nothing else has, and a glass's lie in the tails of its bands. Against 10 measured levels of dangling bonds at Si and SiC under SiO₂, HSE06 was 0.58 eV off on average (28% of the gap). That failed our check, as it did no better between like cases than predicting no change. On Si its +1/0 levels were on average 0.31 eV too low (28%), and its 0/−1 levels 0.13 eV too high (12%). On SiC those of a C adatom over a second-layer C, which may not be the measured centre, were 2.01 eV too high (62%). On the hollow site, which was tried afterwards, its +1/0 level was 0.43 eV too low (13%), and its 0/−1 level 0.92 eV too high (28%). Against 46 measured levels of main-group defects in bulk crystals, placed in the middle of such stacks' channels, HSE06 gave a value for 43, and was 0.13 eV off on average (7% of the gap). That missed our marks, but beat predicting no change between like cases. Against 24 measured levels of transition metals placed likewise, HSE06 was 0.18 eV off on average (13% of the gap). That passed our check. Against 9 measured levels in insulators, which are less surely assigned, HSE06 gave a value for 7, and was 0.54 eV off on average (8% of the insulator's calculated gap), mostly too low. That missed our marks, but beat predicting no change between like cases. Against 36 measured valence offsets at insulators, HSE06 was 0.73 eV off on average (36% of their size), mostly too low. That missed our marks, but beat predicting no change between like cases. HSE06's isotropic hyperfine couplings were a median of 22% from 9 measured ones. That missed our marks, but beat predicting no change between like cases."], "members": [{"member": "6.4 Å into the 4H-SiC from interface 1, the Si face, (0001), of 4H-SiC under SiO₂ (at C98, which was bonded to four Si)", "HSE06": 1.57, "HISS": 1.35, "r²SCAN": 2.32}, {"member": "3.8 Å into the 4H-SiC from interface 1, the Si face, (0001), of 4H-SiC under SiO₂ (at C128, which was bonded to four Si)", "HSE06": 1.8, "HISS": 1.59, "r²SCAN": 2.54}, {"member": "1.2 Å into the 4H-SiC from interface 1, the Si face, (0001), of 4H-SiC under SiO₂ (at C155, which was bonded to four Si)", "note": "In HSE06's charge +2 and +1 a neighbouring O has moved into the vacant site and left its own, which makes another defect. So a level between such a charge and another joins two different defects. A cell of twice the area moves HSE06's energy of charge −2 by -0.15 eV, so the values aren't converged to better than that.", "HSE06": 1.51, "HISS": 1.25, "r²SCAN": 2.31}], "agreement": {"margin": 0.05, "all methods": {"on_each_member's_sign": {"agree": 3, "disagree": 0}, "on_each_pair's_order": {"agree": 2, "disagree": 0, "too_close_to_tell": 1}}, "HISS against HSE06": {"on_each_member's_sign": {"agree": 3, "disagree": 0}, "on_each_pair's_order": {"agree": 3, "disagree": 0}, "mean_difference": -0.23, "mean_absolute_difference_as_percent_of_the_mean_size": 14.1, "mean_absolute_difference_in_changes_between_members_as_percent_of_their_mean_size": 17.2}, "r²SCAN against HSE06": {"on_each_member's_sign": {"agree": 3, "disagree": 0}, "on_each_pair's_order": {"agree": 2, "disagree": 0, "too_close_to_tell": 1}, "mean_difference": 0.763, "mean_absolute_difference_as_percent_of_the_mean_size": 46.9, "mean_absolute_difference_in_changes_between_members_as_percent_of_their_mean_size": 20.7}}}, {"quantity": "the formation energy of charge +1, in eV, with atoms exchanged with their elements and the Fermi level at the valence edge of 4H-SiC", "methods_and_checks": ["Plane-wave PAW DFT, with waves that fade out about a cutoff of 510 eV and end at 561, the one k-point (¼, ¼, ¼) and 0.01 eV of Gaussian smearing. The meta-GGA r²SCAN and the screened hybrid HSE06 each relaxed all the atoms, at a fixed lattice. Each cell is a periodic stack of 200 to 350 atoms or so, and a charge's images are corrected for in a model of layered dielectrics. Each charge has the lowest form that a search found near that site with the charge kept at the defect. Where a level lies outside the stack's gap, one of its charges is only metastable, and may lie several eV over a form that gives its carrier to the bands. A layer's band edges are calculated apart, in the same functional on a k-mesh, and lined up by the potential at its inner atoms. They are the bulk material's, and lack a thin layer's confinement, though a monolayer's are those of the lone sheet. A crystal's have r²SCAN's shift from spin–orbit coupling, which nothing else has, and a glass's lie in the tails of its bands. Against 10 measured levels of dangling bonds at Si and SiC under SiO₂, HSE06 was 0.58 eV off on average (28% of the gap). That failed our check, as it did no better between like cases than predicting no change. On Si its +1/0 levels were on average 0.31 eV too low (28%), and its 0/−1 levels 0.13 eV too high (12%). On SiC those of a C adatom over a second-layer C, which may not be the measured centre, were 2.01 eV too high (62%). On the hollow site, which was tried afterwards, its +1/0 level was 0.43 eV too low (13%), and its 0/−1 level 0.92 eV too high (28%). Against 46 measured levels of main-group defects in bulk crystals, placed in the middle of such stacks' channels, HSE06 gave a value for 43, and was 0.13 eV off on average (7% of the gap). That missed our marks, but beat predicting no change between like cases. Against 24 measured levels of transition metals placed likewise, HSE06 was 0.18 eV off on average (13% of the gap). That passed our check. Against 9 measured levels in insulators, which are less surely assigned, HSE06 gave a value for 7, and was 0.54 eV off on average (8% of the insulator's calculated gap), mostly too low. That missed our marks, but beat predicting no change between like cases. Against 36 measured valence offsets at insulators, HSE06 was 0.73 eV off on average (36% of their size), mostly too low. That missed our marks, but beat predicting no change between like cases. HSE06's isotropic hyperfine couplings were a median of 22% from 9 measured ones. That missed our marks, but beat predicting no change between like cases."], "members": [{"member": "6.4 Å into the 4H-SiC from interface 1, the Si face, (0001), of 4H-SiC under SiO₂ (at C98, which was bonded to four Si)", "HSE06": 3.09, "HISS": 3.21, "r²SCAN": 3.43}, {"member": "3.8 Å into the 4H-SiC from interface 1, the Si face, (0001), of 4H-SiC under SiO₂ (at C128, which was bonded to four Si)", "HSE06": 3.06, "HISS": 3.19, "r²SCAN": 3.4}, {"member": "1.2 Å into the 4H-SiC from interface 1, the Si face, (0001), of 4H-SiC under SiO₂ (at C155, which was bonded to four Si)", "note": "In HSE06's charge +2 and +1 a neighbouring O has moved into the vacant site and left its own, which makes another defect. So a level between such a charge and another joins two different defects. A cell of twice the area moves HSE06's energy of charge −2 by -0.15 eV, so the values aren't converged to better than that.", "HSE06": 3.02, "HISS": 3.1, "r²SCAN": 3.37}], "agreement": {"margin": 0.05, "all methods": {"on_each_member's_sign": {"agree": 3, "disagree": 0}, "on_each_pair's_order": {"agree": 1, "disagree": 0, "too_close_to_tell": 2}}, "HISS against HSE06": {"on_each_member's_sign": {"agree": 3, "disagree": 0}, "on_each_pair's_order": {"agree": 1, "disagree": 0, "too_close_to_tell": 2}, "mean_difference": 0.11, "mean_absolute_difference_as_percent_of_the_mean_size": 3.6, "mean_absolute_difference_in_changes_between_members_as_percent_of_their_mean_size": null}, "r²SCAN against HSE06": {"on_each_member's_sign": {"agree": 3, "disagree": 0}, "on_each_pair's_order": {"agree": 1, "disagree": 0, "too_close_to_tell": 2}, "mean_difference": 0.343, "mean_absolute_difference_as_percent_of_the_mean_size": 11.2, "mean_absolute_difference_in_changes_between_members_as_percent_of_their_mean_size": null}}}, {"quantity": "the formation energy of charge 0, in eV, with atoms exchanged with their elements", "methods_and_checks": ["Plane-wave PAW DFT, with waves that fade out about a cutoff of 510 eV and end at 561, the one k-point (¼, ¼, ¼) and 0.01 eV of Gaussian smearing. The meta-GGA r²SCAN and the screened hybrid HSE06 each relaxed all the atoms, at a fixed lattice. Each cell is a periodic stack of 200 to 350 atoms or so, and a charge's images are corrected for in a model of layered dielectrics. Each charge has the lowest form that a search found near that site with the charge kept at the defect. Where a level lies outside the stack's gap, one of its charges is only metastable, and may lie several eV over a form that gives its carrier to the bands. A layer's band edges are calculated apart, in the same functional on a k-mesh, and lined up by the potential at its inner atoms. They are the bulk material's, and lack a thin layer's confinement, though a monolayer's are those of the lone sheet. A crystal's have r²SCAN's shift from spin–orbit coupling, which nothing else has, and a glass's lie in the tails of its bands. Against 10 measured levels of dangling bonds at Si and SiC under SiO₂, HSE06 was 0.58 eV off on average (28% of the gap). That failed our check, as it did no better between like cases than predicting no change. On Si its +1/0 levels were on average 0.31 eV too low (28%), and its 0/−1 levels 0.13 eV too high (12%). On SiC those of a C adatom over a second-layer C, which may not be the measured centre, were 2.01 eV too high (62%). On the hollow site, which was tried afterwards, its +1/0 level was 0.43 eV too low (13%), and its 0/−1 level 0.92 eV too high (28%). Against 46 measured levels of main-group defects in bulk crystals, placed in the middle of such stacks' channels, HSE06 gave a value for 43, and was 0.13 eV off on average (7% of the gap). That missed our marks, but beat predicting no change between like cases. Against 24 measured levels of transition metals placed likewise, HSE06 was 0.18 eV off on average (13% of the gap). That passed our check. Against 9 measured levels in insulators, which are less surely assigned, HSE06 gave a value for 7, and was 0.54 eV off on average (8% of the insulator's calculated gap), mostly too low. That missed our marks, but beat predicting no change between like cases. Against 36 measured valence offsets at insulators, HSE06 was 0.73 eV off on average (36% of their size), mostly too low. That missed our marks, but beat predicting no change between like cases. HSE06's isotropic hyperfine couplings were a median of 22% from 9 measured ones. That missed our marks, but beat predicting no change between like cases."], "members": [{"member": "6.4 Å into the 4H-SiC from interface 1, the Si face, (0001), of 4H-SiC under SiO₂ (at C98, which was bonded to four Si)", "HSE06": 4.69, "HISS": 5.18, "r²SCAN": 4.76}, {"member": "3.8 Å into the 4H-SiC from interface 1, the Si face, (0001), of 4H-SiC under SiO₂ (at C128, which was bonded to four Si)", "HSE06": 4.47, "HISS": 4.97, "r²SCAN": 4.54}, {"member": "1.2 Å into the 4H-SiC from interface 1, the Si face, (0001), of 4H-SiC under SiO₂ (at C155, which was bonded to four Si)", "note": "In HSE06's charge +2 and +1 a neighbouring O has moved into the vacant site and left its own, which makes another defect. So a level between such a charge and another joins two different defects. A cell of twice the area moves HSE06's energy of charge −2 by -0.15 eV, so the values aren't converged to better than that.", "HSE06": 4.22, "HISS": 4.7, "r²SCAN": 4.22}], "agreement": {"margin": 0.05, "all methods": {"on_each_member's_sign": {"agree": 3, "disagree": 0}, "on_each_pair's_order": {"agree": 3, "disagree": 0}}, "HISS against HSE06": {"on_each_member's_sign": {"agree": 3, "disagree": 0}, "on_each_pair's_order": {"agree": 3, "disagree": 0}, "mean_difference": 0.49, "mean_absolute_difference_as_percent_of_the_mean_size": 11.0, "mean_absolute_difference_in_changes_between_members_as_percent_of_their_mean_size": 4.3}, "r²SCAN against HSE06": {"on_each_member's_sign": {"agree": 3, "disagree": 0}, "on_each_pair's_order": {"agree": 3, "disagree": 0}, "mean_difference": 0.0467, "mean_absolute_difference_as_percent_of_the_mean_size": 1.0, "mean_absolute_difference_in_changes_between_members_as_percent_of_their_mean_size": 14.9}}}, {"quantity": "the formation energy of charge −1, in eV, with atoms exchanged with their elements and the Fermi level at the valence edge of 4H-SiC", "methods_and_checks": ["Plane-wave PAW DFT, with waves that fade out about a cutoff of 510 eV and end at 561, the one k-point (¼, ¼, ¼) and 0.01 eV of Gaussian smearing. The meta-GGA r²SCAN and the screened hybrid HSE06 each relaxed all the atoms, at a fixed lattice. Each cell is a periodic stack of 200 to 350 atoms or so, and a charge's images are corrected for in a model of layered dielectrics. Each charge has the lowest form that a search found near that site with the charge kept at the defect. Where a level lies outside the stack's gap, one of its charges is only metastable, and may lie several eV over a form that gives its carrier to the bands. A layer's band edges are calculated apart, in the same functional on a k-mesh, and lined up by the potential at its inner atoms. They are the bulk material's, and lack a thin layer's confinement, though a monolayer's are those of the lone sheet. A crystal's have r²SCAN's shift from spin–orbit coupling, which nothing else has, and a glass's lie in the tails of its bands. Against 10 measured levels of dangling bonds at Si and SiC under SiO₂, HSE06 was 0.58 eV off on average (28% of the gap). That failed our check, as it did no better between like cases than predicting no change. On Si its +1/0 levels were on average 0.31 eV too low (28%), and its 0/−1 levels 0.13 eV too high (12%). On SiC those of a C adatom over a second-layer C, which may not be the measured centre, were 2.01 eV too high (62%). On the hollow site, which was tried afterwards, its +1/0 level was 0.43 eV too low (13%), and its 0/−1 level 0.92 eV too high (28%). Against 46 measured levels of main-group defects in bulk crystals, placed in the middle of such stacks' channels, HSE06 gave a value for 43, and was 0.13 eV off on average (7% of the gap). That missed our marks, but beat predicting no change between like cases. Against 24 measured levels of transition metals placed likewise, HSE06 was 0.18 eV off on average (13% of the gap). That passed our check. Against 9 measured levels in insulators, which are less surely assigned, HSE06 gave a value for 7, and was 0.54 eV off on average (8% of the insulator's calculated gap), mostly too low. That missed our marks, but beat predicting no change between like cases. Against 36 measured valence offsets at insulators, HSE06 was 0.73 eV off on average (36% of their size), mostly too low. That missed our marks, but beat predicting no change between like cases. HSE06's isotropic hyperfine couplings were a median of 22% from 9 measured ones. That missed our marks, but beat predicting no change between like cases."], "members": [{"member": "6.4 Å into the 4H-SiC from interface 1, the Si face, (0001), of 4H-SiC under SiO₂ (at C98, which was bonded to four Si)", "HSE06": 7.41, "HISS": 8.3, "r²SCAN": 7.01}, {"member": "3.8 Å into the 4H-SiC from interface 1, the Si face, (0001), of 4H-SiC under SiO₂ (at C128, which was bonded to four Si)", "HSE06": 7.16, "HISS": 8.08, "r²SCAN": 6.74}, {"member": "1.2 Å into the 4H-SiC from interface 1, the Si face, (0001), of 4H-SiC under SiO₂ (at C155, which was bonded to four Si)", "note": "In HSE06's charge +2 and +1 a neighbouring O has moved into the vacant site and left its own, which makes another defect. So a level between such a charge and another joins two different defects. A cell of twice the area moves HSE06's energy of charge −2 by -0.15 eV, so the values aren't converged to better than that.", "HSE06": 7.0, "HISS": 7.91, "r²SCAN": 6.54}], "agreement": {"margin": 0.05, "all methods": {"on_each_member's_sign": {"agree": 3, "disagree": 0}, "on_each_pair's_order": {"agree": 3, "disagree": 0}}, "HISS against HSE06": {"on_each_member's_sign": {"agree": 3, "disagree": 0}, "on_each_pair's_order": {"agree": 3, "disagree": 0}, "mean_difference": 0.907, "mean_absolute_difference_as_percent_of_the_mean_size": 12.6, "mean_absolute_difference_in_changes_between_members_as_percent_of_their_mean_size": 7.3}, "r²SCAN against HSE06": {"on_each_member's_sign": {"agree": 3, "disagree": 0}, "on_each_pair's_order": {"agree": 3, "disagree": 0}, "mean_difference": -0.427, "mean_absolute_difference_as_percent_of_the_mean_size": 5.9, "mean_absolute_difference_in_changes_between_members_as_percent_of_their_mean_size": 14.6}}}, {"quantity": "the formation energy of charge −2, in eV, with atoms exchanged with their elements and the Fermi level at the valence edge of 4H-SiC", "methods_and_checks": ["Plane-wave PAW DFT, with waves that fade out about a cutoff of 510 eV and end at 561, the one k-point (¼, ¼, ¼) and 0.01 eV of Gaussian smearing. The meta-GGA r²SCAN and the screened hybrid HSE06 each relaxed all the atoms, at a fixed lattice. Each cell is a periodic stack of 200 to 350 atoms or so, and a charge's images are corrected for in a model of layered dielectrics. Each charge has the lowest form that a search found near that site with the charge kept at the defect. Where a level lies outside the stack's gap, one of its charges is only metastable, and may lie several eV over a form that gives its carrier to the bands. A layer's band edges are calculated apart, in the same functional on a k-mesh, and lined up by the potential at its inner atoms. They are the bulk material's, and lack a thin layer's confinement, though a monolayer's are those of the lone sheet. A crystal's have r²SCAN's shift from spin–orbit coupling, which nothing else has, and a glass's lie in the tails of its bands. Against 10 measured levels of dangling bonds at Si and SiC under SiO₂, HSE06 was 0.58 eV off on average (28% of the gap). That failed our check, as it did no better between like cases than predicting no change. On Si its +1/0 levels were on average 0.31 eV too low (28%), and its 0/−1 levels 0.13 eV too high (12%). On SiC those of a C adatom over a second-layer C, which may not be the measured centre, were 2.01 eV too high (62%). On the hollow site, which was tried afterwards, its +1/0 level was 0.43 eV too low (13%), and its 0/−1 level 0.92 eV too high (28%). Against 46 measured levels of main-group defects in bulk crystals, placed in the middle of such stacks' channels, HSE06 gave a value for 43, and was 0.13 eV off on average (7% of the gap). That missed our marks, but beat predicting no change between like cases. Against 24 measured levels of transition metals placed likewise, HSE06 was 0.18 eV off on average (13% of the gap). That passed our check. Against 9 measured levels in insulators, which are less surely assigned, HSE06 gave a value for 7, and was 0.54 eV off on average (8% of the insulator's calculated gap), mostly too low. That missed our marks, but beat predicting no change between like cases. Against 36 measured valence offsets at insulators, HSE06 was 0.73 eV off on average (36% of their size), mostly too low. That missed our marks, but beat predicting no change between like cases. HSE06's isotropic hyperfine couplings were a median of 22% from 9 measured ones. That missed our marks, but beat predicting no change between like cases."], "members": [{"member": "6.4 Å into the 4H-SiC from interface 1, the Si face, (0001), of 4H-SiC under SiO₂ (at C98, which was bonded to four Si)", "HSE06": 10.24, "HISS": 11.6, "r²SCAN": 9.42}, {"member": "3.8 Å into the 4H-SiC from interface 1, the Si face, (0001), of 4H-SiC under SiO₂ (at C128, which was bonded to four Si)", "HSE06": 9.89, "HISS": 11.23, "r²SCAN": 9.08}, {"member": "1.2 Å into the 4H-SiC from interface 1, the Si face, (0001), of 4H-SiC under SiO₂ (at C155, which was bonded to four Si)", "note": "In HSE06's charge +2 and +1 a neighbouring O has moved into the vacant site and left its own, which makes another defect. So a level between such a charge and another joins two different defects. A cell of twice the area moves HSE06's energy of charge −2 by -0.15 eV, so the values aren't converged to better than that.", "HSE06": 9.87, "HISS": 11.21, "r²SCAN": 9.03}], "agreement": {"margin": 0.05, "all methods": {"on_each_member's_sign": {"agree": 3, "disagree": 0}, "on_each_pair's_order": {"agree": 2, "disagree": 0, "too_close_to_tell": 1}}, "HISS against HSE06": {"on_each_member's_sign": {"agree": 3, "disagree": 0}, "on_each_pair's_order": {"agree": 2, "disagree": 0, "too_close_to_tell": 1}, "mean_difference": 1.35, "mean_absolute_difference_as_percent_of_the_mean_size": 13.5, "mean_absolute_difference_in_changes_between_members_as_percent_of_their_mean_size": 5.4}, "r²SCAN against HSE06": {"on_each_member's_sign": {"agree": 3, "disagree": 0}, "on_each_pair's_order": {"agree": 2, "disagree": 0, "too_close_to_tell": 1}, "mean_difference": -0.823, "mean_absolute_difference_as_percent_of_the_mean_size": 8.2, "mean_absolute_difference_in_changes_between_members_as_percent_of_their_mean_size": 8.1}}}]}